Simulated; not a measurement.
{"formula": "YPd3", "space_group": "I4/mmm", "property": "Bader charges", "method": {"name": "r²SCAN, with Bader's analysis of the density", "program": "our DFT code", "known_error": "In our tests on over 100 crystals, our DFT code's and VASP's mean charges of an element differed by 0.01 e in the median, and by about 0.3 e at most, in perchlorates, where our DFT code's match a calculation with all the electrons."}, "notes": ["A Bader charge is not an oxidation state: in a salt it's usually smaller, and in an alloy it also counts how the atoms share the space.", "Our own script averages the atoms' charges, and gives any maximum of the density on a bond between two like atoms of a non-metal or metalloid to those atoms.", "Electrons between the atoms, as in an electride, count as an atom's unless the density has a maximum there."], "values": {"mean_charges_e": {"Y": 1.74, "Pd": -0.58}, "mean_basin_volumes_Å3": {"Y": 13.3, "Pd": 18.6}}, "structure": {"cell": {"a": 4.126, "c": 16.221}, "sites": [["Y", "4e", 0, 0, 0.1253], ["Pd", "4c", 0, 0.5, 0], ["Pd", "4d", 0, 0.5, 0.25], ["Pd", "4e", 0, 0, 0.3755]], "relaxed_in": "r²SCAN", "starting_structure": "a calculated one from the Alexandria database"}, "ground_state": {"method": "r²SCAN", "program": "our DFT code", "energy_above_hull_meV_per_atom": 44, "magnetic_order": "none"}, "notes_on_the_results": {"notes": ["The remaining notes are on the crystal's structure and ground state.", "The crystal lies 44 meV per atom above another structure of this formula, a measured one (COD 1522384) in space group Pm-3m."]}, "run_times": {"this_property": ["Our DFT code, r²SCAN single point with Bader charges (8 atoms, 675 k-points): 25 s on 4 vCPUs (Intel Xeon)."]}}